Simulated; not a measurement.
{"film": "amorphous In–Zn oxide (In:Zn = 2:1)", "defect": "an oxygen vacancy", "method": "Plane-wave PAW DFT in VASP 6.6.1, with the potentials In_d, Ga_d_GW, Zn, O and H, at 450 eV, in a periodic amorphous cell of about 72 metal atoms, made self-consistent at the one k-point (¼, ¼, ¼). Each run begins with a rough one in PBEsol, which in a charged cell gives a BRMIX warning, as it starts from neutral atoms. Every run is a single point at a structure that r²SCAN relaxed in our DFT code, in a cell that a learned potential had quenched. A defect's structure is a minimum from a search about one site. It needn't be the lowest there, nor its charge the stable one. The cell has one defect for about 100 O, and a uniform background cancels any charge. Its O are matched to the perfect film's by the least movement, which also names any vacant site, and a distance from the defect is from the nearest of that site and its H. r²SCAN and LAK are meta-GGAs, and HSE06 is a screened hybrid. A shift is a core electron's binding energy, as XPS sees it, less its element's mean in the perfect cell. An initial-state shift has no hole, and is that of the depth of r²SCAN's 1s level, for the metals too. A shift with the hole comes from the cost in total energy of taking an electron from one atom's O 1s, In 3d, Ga 2p or Zn 2p shell and out of the cell, while the valence electrons relax, without spin, and the atoms and the other core electrons are held. That cost less the 1s level's depth is set against its mean over eight O, or two atoms of that metal, drawn at random from the perfect cell, and the difference is added to the initial-state shift. A defect's cell is aligned with the perfect one on the levels of the half of the atoms that lie furthest from the defect. The atoms described are any hydroxyl's O, the nearest metal to any H on metal and, where electrons are trapped, the nearby metal or pair of metals whose spheres gain most s electrons in r²SCAN. Beside an H, those must also match the metals that hold the electrons in our DFT code. If that leaves no O or no metal, the most changed one is added, which is that within 4 Å whose 1s level the defect moves most, up or down. In, Ga and Zn count as bonded to O within 2.65, 2.35 and 2.5 Å, and to H within 2.45, 2.2 and 2.25, and H to O within 1.3.", "film's_making": "The film is modelled by 8 cubic, periodic and stoichiometric cells of 168 atoms, with no surface and no hydrogen of their own. A learned potential cooled each from a melt, at 30 K/ps from 1,900 to 700 K, at no pressure. Most compositions were cooled more slowly, but those like this one then tend to crystallise. r²SCAN relaxed the cells to zero pressure, though a cube keeps a shear stress of about 1 GPa, and aged them: it put a vacancy (neutral, and +2) or a proton at each O, or a hydride beside each metal atom, relaxed, undid that and relaxed again, and kept any form that was over 0.04 eV lower with no O–O or metal–metal bond. A wider search can still find lower ones. A sputtered or ALD film isn't made so, and its structure may differ.", "known_errors": "An initial-state shift can have the wrong sign beside a defect: in our first 450 or so defects, r²SCAN's hole added 0.4 to 1.0 eV at a hydroxyl, and took 0.3 to 1.0 eV from a metal with trapped electrons, 0.2 ± 0.1 from a hydride's metal and 0.1 ± 0.2 from an O beside a vacancy. Beside a charged defect that was alone, with no free carriers, the shifts would be roughly 0.2 eV higher for each positive charge and lower for each negative one, which can be 100% of them, and that isn't added. The few drawn atoms leave the zero of the shifts with a hole unsure by about 0.04 eV, or 8% of a shift of 0.5 eV. In five defects' cells, a cutoff of 600 eV or four k-points moved r²SCAN's shifts by at most 0.01 eV, or 2% of their mean size. Between gases, such shifts were within about 5% of those of PySCF with all electrons, though each metal had only two or three gases. No larger cell was tried, and no second code has repeated a film.", "lab_check": "Against hydroxyls' measured O 1s shifts in eight crystalline hydroxides and oxyhydroxides, r²SCAN's were 14% (0.16 eV) off on average, mostly too small, which passes our bar of 25%. LAK's and HSE06's were 12% off. In amorphous InGaZnO₄, ZnGa₂O₄ and ZnAl₂O₄, seven separations of O 1s from a metal's line, less the same in that metal's own oxide, were 92% (0.23 eV) off in r²SCAN, which misses that bar, though the sources themselves scatter by 0.1 to 0.3 eV. The shifts of metal–metal bonds in GaSe and InSe had the right sign and were 33% too small, but are too few for a test. No shift at a vacancy or a hydride was checked.", "series": "XPS shifts: oxygen vacancies in amorphous In–Zn oxide (In:Zn = 2:1)", "cell": {"name": "cell 7, site 78", "atoms_with_no_defect": "In48 Zn24 O96", "side_Å": 13.01, "film's_density_g/cm³": 6.48}, "charge": "+2", "metals_about_the_vacant_site_in_the_perfect_film": "In3Zn", "atoms_within_4_Å_of_the_defect_or_described_below,_by_their_numbers_in_this_cell,_xyz_in_Å": "the vacant site: 0.00 0.00 0.00; In 7: -1.67 -0.76 -1.32; O 117: 0.23 -1.03 -2.07; Zn 60: 0.42 -0.68 2.24; O 135: -0.88 0.77 2.31; In 5: 2.13 -1.46 -0.90; O 105: 0.92 2.56 0.53; In 32: 1.21 2.04 -1.44; O 128: 1.90 -1.62 1.22; O 150: 2.56 0.53 -1.06; O 98: -2.89 -0.90 0.31; In 29: -0.94 2.61 1.26; O 94: -0.93 -2.11 2.54; O 153: -2.37 1.04 -2.29; O 109: -1.49 -3.03 -0.94; Zn 65: -1.34 -3.30 1.01; O 77: -2.89 2.38 0.63; O 147: -1.10 3.36 -1.65; O 142: 0.79 1.77 -3.41; In 31: -3.54 0.61 1.61; O 103: 1.99 -0.05 3.42", "about_this_form": ["The film doesn't go back once this defect is undone, so its changes include a lasting rearrangement."], "atoms": [{"line": "O 1s of atom 142", "is": "the most changed O within 4 Å", "neighbours_(and_how_many_O_each_metal_has)": "Zn at 2.01 Å (4 O), In at 2.03 Å (4 O), In at 2.17 Å (6 O), In at 2.23 Å (6 O)", "from_the_defect_Å": 3.92, "in_the_perfect_film": "In at 2.02 Å (5 O), In at 2.10 Å (6 O), In at 2.13 Å (6 O)", "moved_from_there_Å": 0.54, "initial-state_shift_in_r²SCAN_eV": 0.63, "of_which_the_change_from_the_perfect_film_eV": 1.15, "shift_with_the_hole_eV": {"r²SCAN": 0.72, "LAK": 0.71, "HSE06": 0.74}}, {"line": "In 3d of atom 7", "is": "the most changed metal within 4 Å", "neighbours": "O at 2.05, 2.05, 2.12, 2.16 and 2.31 Å; nearest metal Zn at 2.89 Å", "from_the_defect_Å": 2.26, "in_the_perfect_film": "O at 2.12, 2.15, 2.17, 2.18, 2.24 and 2.34 Å; nearest metal In at 2.96 Å", "moved_from_there_Å": 0.11, "initial-state_shift_in_r²SCAN_eV": 0.39, "of_which_the_change_from_the_perfect_film_eV": 0.66, "shift_with_the_hole_eV": {"r²SCAN": 0.33, "LAK": 0.33, "HSE06": 0.39}}], "other_atoms_within_4_Å": {"columns": "the atom (and its neighbours), its distance from the defect in Å, its initial-state shift in r²SCAN, and the change in that from the perfect film, in eV", "rows": ["O 117 (In4) 2.32 0.84 0.59", "Zn 60 (4 O, was 5 O) 2.38 0.48 0.53", "O 135 (InZn2, was In2Zn2) 2.59 0.30 0.24", "In 5 (5 O) 2.73 0.18 0.20", "O 105 (In2Zn) 2.77 0.41 0.24", "In 32 (4 O, was 5 O) 2.78 0.29 0.58", "O 128 (In3Zn) 2.78 0.78 0.39", "O 150 (In3) 2.82 -0.04 0.07", "O 98 (In3) 3.04 0.05 0.78", "In 29 (4 O) 3.04 0.38 0.03", "O 94 (InZn3) 3.43 0.18 0.17", "O 153 (In2Zn2) 3.45 0.39 0.38", "O 109 (In3Zn2, was In2Zn2) 3.51 -0.20 0.48", "Zn 65 (4 O) 3.71 -0.01 0.21", "O 77 (In2Zn2) 3.80 0.30 0.08", "O 147 (InZn2) 3.90 0.29 0.45", "In 31 (5 O, was 6 O) 3.94 -0.28 0.14", "O 103 (In2Zn2) 3.96 0.68 0.32"]}, "initial-state_shifts_in_r²SCAN_of_the_cell's_95_O": {"mean_change_from_the_perfect_film_of_the_13_within_4_Å_eV": 0.41, "greatest_eV": {"here": 1.1, "at_the_same_sites_in_the_perfect_film": 0.89}, "number_over_+0.8_eV": {"here": 2, "at_the_same_sites_in_the_perfect_film": 1}}, "rough_addition_to_the_shifts_beside_the_defect_if_it_were_alone,_with_no_background_or_free_carriers,_as_a_point_charge_in_the_film's_calculated_static_permittivity_eV": 0.36, "mean_seconds_for_one_hole_on_16_vCPUs,_with_the_last_two_starting_from_r²SCAN's_orbitals": {"the start in PBEsol": 180, "r²SCAN": 370, "LAK": 464, "HSE06": 1762}, "run_times": ["r²SCAN ground state, with core levels and field gradients, in VASP, 2 runs (167 to 168 atoms): 639 to 757 s each on 16 vCPUs (AMD EPYC).", "single points with a core hole in r²SCAN, then LAK, then HSE06, in VASP, 2 runs (167 atoms): 2,672 to 2,882 s each on 16 vCPUs (Intel Xeon).", "LAK ground state, with core levels and field gradients, in VASP (167 atoms): 684 s on 16 vCPUs (AMD EPYC).", "HSE06 ground state, with core levels and field gradients, in VASP (167 atoms): 2,258 s on 16 vCPUs (Intel Xeon)."]}